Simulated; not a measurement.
{"material": "amorphous Si₉₃Ti₇ oxide", "family": "silicate glasses and oxynitrides", "design": {"base": "Si", "second": "Ti", "second_percent": 7, "third": null, "third_percent": 0, "fourth": null, "fourth_percent": 0, "nitrogen": 0}, "nominal_atomic_percent": {"O": 66.67, "Si": 31.0, "Ti": 2.33}, "method": "One cell of this glass, which learned potentials quenched from the melt and DFT then relaxed. One cell's values scatter about the glass's. Springs kept the hot anions from pairing. So fast a quench leaves more disorder than a real glass has, and the composition may really crystallise or unmix. VASP then calculated the cells in r²SCAN+rVV10 at one k-point, without spin. A cell counts as relaxed if no force is over 0.15 eV/Å. A learned potential proposes how the ions follow a strain or a field, and directions in which it slides are pinned. That can leave one cell's modulus a fifth too high. The moduli are Voigt's averages, an upper bound. Neighbours are counted within 1.32 times the cation's usual distance to its three nearest anions, and their means are over the cations. The mean bond length averages each kind of bond's median. The formation energy is from the elements' crystals and molecules, whose runs had their own cutoff and k-meshes, with no correction. The electrons' responses are plain r²SCAN's. The spectrum is of independent electrons on a finer mesh, with the empty bands raised by HSE06's shift. Tauc's line is fitted where α is 30,000 to 100,000 per cm, and no gap is given where it ends well below the cells' lowest transitions. The index is at 633 nm, from ε∞ in a finite field, with that spectrum's dispersion.", "check_against_measurements": {"summary": "Against measurements on dense films and bulk glasses of oxides and oxynitrides, this method's mean error, and its root-mean-square error in a change, were: density 1% low and 5% (45 cases); Young's modulus 18% low and 21% (29 cases); index 1% high and 3% (34 cases); dielectric constant κ 3% low and 37% (76 cases); Tauc gap 13% low and 23% (31 cases, and 1 with no value). Over amorphous materials of all sorts, they were 1% high and 2% for 50 bond lengths, and 1% high and 13% for 53 coordination numbers. No formation energy or thermal conductivity was compared.", "properties": {"density": {"bar": "met", "least_change_taken_as_resolved": "12%"}, "Young's modulus": {"bar": "missed, with an error in a change of 21% (23% among films), against a bar of 11% and 64% for predicting no change", "least_change_taken_as_resolved": "26%"}, "refractive index": {"bar": "missed, with an error in a change of 4.1% among films, against a bar of 3.5% and 19% for predicting no change", "least_change_taken_as_resolved": "7%"}, "dielectric constant κ": {"bar": "missed, with an error in a change of 37% (45% among films), against a bar of 15% and 90% for predicting no change", "least_change_taken_as_resolved": "57%"}, "Tauc gap": {"bar": "missed, with an error in a change of 23%, against a bar of 9% and 39% for predicting no change", "least_change_taken_as_resolved": "26%"}, "mean bond length": {"bar": "missed, with an error in a change of 2.7% among films, against a bar of 2% and 22% for predicting no change", "least_change_taken_as_resolved": "4%"}, "mean coordination number": {"bar": "missed, with an error in a change of 13% (15% among films), against a bar of 10% and 69% for predicting no change", "least_change_taken_as_resolved": "17%"}}}, "atoms_in_the_cell": {"O": 68, "Si": 31, "Ti": 3}, "density_g_per_cm3": 2.347, "youngs_modulus_gpa": 79.152, "mean_coordination": 4.059, "mean_bond_length_angstrom": 1.644, "formation_energy_ev_per_atom": -3.006, "bulk_modulus_gpa": 46.876, "shear_modulus_gpa": 32.477, "failures": [], "structure_from_the_learned_potential": {"cubic_cell_side_angstrom": 11.42, "positions_angstrom": {"O": [[1.463, 10.841, 10.658], [6.619, 8.528, 1.379], [0.496, 9.649, 1.275], [7.163, 6.018, 0.611], [8.69, 3.189, 7.923], [6.382, 2.539, 4.401], [8.133, 1.174, 3.168], [5.299, 4.006, 0.246], [10.604, 0.893, 2.335], [1.844, 4.324, 5.648], [0.218, 4.156, 10.254], [4.724, 0.65, 6.672], [0.544, 2.448, 0.723], [9.742, 8.166, 4.808], [7.38, 4.223, 10.137], [10.098, 5.663, 4.177], [3.57, 5.886, 4.395], [2.68, 3.705, 11.047], [10.347, 10.036, 10.727], [7.27, 5.407, 7.886], [8.866, 8.15, 0.371], [6.75, 11.395, 8.294], [1.439, 8.507, 7.891], [3.391, 7.219, 6.893], [9.302, 10.981, 8.332], [7.224, 0.514, 5.754], [6.379, 7.248, 6.414], [10.435, 1.427, 6.879], [5.681, 4.751, 3.236], [0.621, 6.213, 8.688], [4.537, 8.329, 11.206], [5.929, 11.339, 3.62], [8.281, 3.977, 3.25], [0.821, 8.242, 10.429], [2.792, 4.264, 7.878], [8.809, 10.646, 1.402], [7.822, 10.242, 10.424], [10.787, 3.456, 2.913], [11.235, 3.813, 7.646], [10.868, 7.564, 2.514], [3.056, 0.17, 8.692], [5.387, 6.065, 10.084], [3.663, 3.196, 3.933], [2.014, 8.024, 2.514], [1.947, 8.081, 5.139], [10.685, 10.263, 6.212], [5.194, 8.238, 8.645], [0.479, 11.259, 8.294], [0.293, 9.683, 3.837], [4.099, 9.407, 4.151], [3.704, 2.249, 1.52], [1.338, 1.908, 9.654], [3.466, 0.473, 3.453], [2.901, 10.123, 6.547], [4.498, 7.475, 2.358], [2.983, 7.044, 9.572], [1.488, 2.001, 3.089], [9.591, 5.302, 9.094], [3.419, 4.82, 1.907], [7.667, 8.906, 8.144], [7.251, 4.945, 5.333], [4.99, 4.958, 6.553], [5.836, 9.738, 6.513], [2.259, 1.457, 6.575], [8.341, 7.029, 2.745], [9.775, 3.418, 5.413], [9.323, 10.586, 3.983], [4.557, 10.106, 1.716]], "Si": [[3.208, 0.216, 7.06], [11.144, 4.927, 8.951], [3.096, 1.969, 3.019], [8.944, 9.753, 0.064], [4.527, 7.425, 9.877], [8.211, 4.502, 8.789], [5.003, 8.588, 1.314], [7.742, 7.385, 1.28], [7.9, 10.374, 8.822], [0.449, 9.664, 11.105], [6.3, 5.098, 11.006], [0.581, 8.717, 2.57], [6.447, 5.644, 6.533], [10.564, 11.313, 7.42], [6.137, 11.308, 6.793], [0.13, 2.193, 2.265], [9.735, 7.105, 3.57], [9.24, 0.105, 2.678], [1.493, 7.509, 9.162], [1.595, 0.328, 9.347], [1.228, 3.037, 10.819], [10.385, 9.662, 4.755], [4.065, 4.693, 3.394], [9.743, 4.118, 3.933], [6.875, 4.036, 4.039], [9.943, 2.945, 6.929], [6.254, 8.484, 7.441], [3.805, 3.704, 0.785], [2.421, 8.561, 6.586], [4.509, 10.673, 3.241], [6.919, 1.023, 4.23]], "Ti": [[1.727, 3.211, 6.972], [3.279, 7.803, 3.756], [3.265, 5.47, 6.412]]}}, "structure_relaxed_by_dft": {"cubic_cell_side_angstrom": 11.414, "positions_angstrom": {"O": [[1.485, 10.816, 10.656], [6.612, 8.531, 1.391], [0.483, 9.632, 1.274], [7.157, 6.02, 0.631], [8.682, 3.189, 7.926], [6.372, 2.538, 4.381], [8.138, 1.167, 3.172], [5.299, 4.01, 0.263], [10.612, 0.887, 2.342], [1.852, 4.345, 5.628], [0.228, 4.156, 10.226], [4.717, 0.664, 6.653], [0.539, 2.463, 0.728], [9.754, 8.159, 4.823], [7.381, 4.233, 10.14], [10.088, 5.653, 4.194], [3.564, 5.887, 4.394], [2.684, 3.694, 11.04], [10.346, 10.03, 10.712], [7.256, 5.408, 7.878], [8.863, 8.148, 0.378], [6.732, 11.384, 8.293], [1.457, 8.517, 7.887], [3.4, 7.232, 6.864], [9.289, 10.968, 8.316], [7.222, 0.524, 5.755], [6.35, 7.243, 6.4], [10.438, 1.427, 6.888], [5.672, 4.755, 3.223], [0.63, 6.213, 8.654], [4.523, 8.322, 11.211], [5.94, 11.315, 3.622], [8.275, 3.98, 3.234], [0.818, 8.227, 10.422], [2.777, 4.261, 7.869], [8.813, 10.642, 1.399], [7.817, 10.233, 10.416], [10.791, 3.452, 2.923], [11.224, 3.824, 7.625], [10.883, 7.543, 2.536], [3.056, 0.168, 8.669], [5.39, 6.069, 10.089], [3.661, 3.204, 3.947], [2.038, 8.03, 2.5], [1.924, 8.075, 5.129], [10.703, 10.262, 6.21], [5.184, 8.239, 8.642], [0.477, 11.242, 8.306], [0.308, 9.675, 3.835], [4.105, 9.394, 4.176], [3.712, 2.246, 1.536], [1.334, 1.892, 9.664], [3.481, 0.477, 3.487], [2.884, 10.138, 6.514], [4.504, 7.459, 2.373], [2.983, 7.035, 9.558], [1.494, 1.99, 3.093], [9.586, 5.312, 9.077], [3.398, 4.814, 1.908], [7.655, 8.897, 8.128], [7.237, 4.94, 5.321], [4.976, 4.942, 6.542], [5.823, 9.741, 6.503], [2.242, 1.47, 6.554], [8.343, 7.043, 2.76], [9.751, 3.397, 5.406], [9.329, 10.571, 3.98], [4.535, 10.091, 1.736]], "Si": [[3.198, 0.233, 7.036], [11.138, 4.934, 8.931], [3.103, 1.966, 3.036], [8.943, 9.749, 0.06], [4.524, 7.423, 9.876], [8.202, 4.508, 8.784], [4.995, 8.58, 1.323], [7.739, 7.388, 1.294], [7.888, 10.364, 8.813], [0.452, 9.652, 11.096], [6.301, 5.1, 11.014], [0.594, 8.705, 2.571], [6.436, 5.64, 6.524], [10.563, 11.304, 7.423], [6.127, 11.311, 6.787], [0.138, 2.19, 2.27], [9.737, 7.098, 3.586], [9.245, 0.101, 2.678], [1.495, 7.505, 9.15], [1.603, 0.318, 9.346], [1.227, 3.036, 10.812], [10.396, 9.655, 4.758], [4.057, 4.697, 3.39], [9.733, 4.11, 3.932], [6.868, 4.036, 4.022], [9.929, 2.939, 6.926], [6.237, 8.482, 7.429], [3.804, 3.696, 0.789], [2.417, 8.573, 6.568], [4.509, 10.662, 3.261], [6.917, 1.022, 4.226]], "Ti": [[1.714, 3.225, 6.95], [3.284, 7.799, 3.763], [3.263, 5.477, 6.404]]}}, "run_times": ["melt and quench on the learned potential PET-MAD-S 1.6 (with VASP's single points, to correct its pressure), 6 runs (99 to 102 atoms): 4,328 to 8,093 s each on 4 vCPUs (AMD EPYC).", "r²SCAN+rVV10 relaxation in VASP, 6 runs (99 to 102 atoms): 255 to 990 s each on 16 vCPUs (AMD EPYC, Intel Xeon).", "r²SCAN response to a field in VASP, 4 runs (99 to 102 atoms): 1,385 to 2,159 s each on 16 vCPUs (AMD EPYC).", "r²SCAN+rVV10 force constants in VASP, 4 runs (99 to 102 atoms): 479 to 1,034 s each on 16 vCPUs (AMD EPYC, Intel Xeon).", "r²SCAN+rVV10 elastic constants in VASP, 6 runs (99 to 102 atoms): 635 to 1,922 s each on 16 vCPUs (AMD EPYC, Intel Xeon).", "HSE06 levels in VASP, 4 runs (99 to 102 atoms): 116 to 192 s each on 16 vCPUs (AMD EPYC, Intel Xeon).", "r²SCAN optical spectrum in VASP, 4 runs (99 to 102 atoms): 381 to 863 s each on 16 vCPUs (AMD EPYC, Intel Xeon).", "r²SCAN response to a field in VASP (again, by damped steps, as the Born charges had missed their sum rule), 3 runs (99 to 102 atoms): 1,153 to 2,859 s each on 16 vCPUs (AMD EPYC, Intel Xeon)."]}